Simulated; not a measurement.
{"formula": "ScTiGe", "space_group": "P-62m", "property": "relaxed structure and formation energy", "method": {"name": "r²SCAN", "program": "dft", "known_error": "On alloys and other crystals with few anions or none in our tests, it missed measured formation enthalpies by 0.05 eV per atom and volumes by 1.5% on average. Its competing phases and elements may have used any of our builds. Put on one zero, their energies agreed within 0.13 meV per atom in nine of ten, but about one magnetic run in fifty ended in another state."}, "notes": ["A learned potential took the relaxation's first steps, and DFT finished it. No distortion of lower symmetry was looked for, except any that an order of spins or orbitals brings, so the crystal may be unstable against one.", "The hull is built from a list of measured and predicted phases of these elements, in the same method. Most of those were relaxed by a learned potential and then loosely by DFT, which in a few left the potential's cell as it was.", "In our tests the cohesive energies of 22 transition metals missed by 0.4 eV per atom on average, and a compound carries its elements' errors in proportion.", "The states at the Fermi level are averaged over about 0.1 eV.", "A label such as Ge1 counts that element's sites, in the structure's order.", "The formation energy is relative to hcp Sc (ferromagnetic in r²SCAN, unlike the real metal; the moments lower that metal by about 40 meV per Sc atom), ω-Ti (lower in r²SCAN than its usual form) and diamond Ge.", "r²SCAN can give a metal moments that are too large, or that the real one lacks, and can choose the wrong order."], "caution": "Some of these results are doubtful; see the notes after them.", "values": {"formation_energy_eV_per_atom": -0.716, "energy_above_hull_meV_per_atom": 84, "cohesive_energy_eV_per_atom": 4.91, "band_gap_eV": 0.0, "states_at_fermi_level_per_eV_per_atom": 0.55, "unenhanced_sommerfeld_coefficient_mJ_per_K2_per_mol_of_atoms": 1.3, "density_g_per_cm3": 4.92, "volume_Å3_per_atom": 18.61, "magnetic_order": "ferrimagnetic", "kind_of_order_is_decided_in_this_method": true, "net_moment_μB_per_formula_unit": 0.24, "dimensions_of_bonding": 3, "is_polar": false, "nearest_neighbours_Å": {"Ti–Ge": 2.64, "Sc–Ge": 2.88}, "neighbours": {"Sc": "5 Ge (1 at 2.88 and 4 at 2.89 Å) and 6 Ti (2 at 3.08 and 4 at 3.17 Å)", "Ti": "4 Ge (2 at 2.64 and 2 at 2.68 Å), 6 Sc (2 at 3.08 and 4 at 3.17 Å) and 2 Ti at 3.11 Å", "Ge1": "6 Ti at 2.64 Å and 3 Sc at 2.88 Å", "Ge2": "3 Ti at 2.68 Å and 6 Sc at 2.89 Å"}, "shortest_distances_of_other_pairs_Å": {"Sc–Sc": 3.72, "Ge–Ge": 3.86}, "lowest_mixture_of_other_formulas": [{"formula": "Sc5Ge3", "space_group": "P6_3/mcm", "share_of_atoms": 0.533, "formation_energy_eV_per_atom": -0.919, "structure_is_from": "the Materials Project"}, {"formula": "Ti2Ge", "space_group": "P-62m", "share_of_atoms": 0.4, "formation_energy_eV_per_atom": -0.67, "structure_is_from": "Alexandria"}, {"formula": "Ti", "share_of_atoms": 0.067}], "energy_above_that_mixture_meV_per_atom": 42}, "structure": {"cell": {"a": 7.077, "c": 3.861}, "sites": [["Sc", "3f", 0.4071, 0, 0], ["Ti", "3g", 0.746, 0, 0.5], ["Ge", "1a", 0, 0, 0], ["Ge", "2d", "1/3", "2/3", 0.5]], "relaxed_in": "r²SCAN", "before_relaxation": {"source": "a calculated one from the Alexandria database", "space_group": "P-62m", "cell": {"a": 7.1, "c": 3.821}, "sites": [["Sc", "3f", 0.4064, 0, 0], ["Ti", "3g", 0.751, 0, 0.5], ["Ge", "1a", 0, 0, 0], ["Ge", "2d", "1/3", "2/3", 0.5]]}}, "notes_on_the_results": {"notes": ["The crystal lies 84 meV per atom above another structure of this formula, one built by analogy with a form of LuTiGe, in space group P4/nmm. That structure has a formation energy of −0.800 eV per atom and 18.6 Å³ per atom, and is listed with 6 atoms in its primitive cell. On its own mesh of k-points, that structure's gap is zero in r²SCAN.", "In its magnetic order, a distortion shifts atoms by up to 0.02 Å, which is averaged out in the structure that is given."]}, "run_times": {"relaxation_and_ground_state": ["The learned potential PET-MAD, first guess at the structure, which DFT may not use (9 atoms): 9 s on 4 vCPUs (AMD EPYC).", "r²SCAN single point, 18 runs: from 16 s (9 atoms, 225 k-points, light settings) to 2.0 min (9 atoms, 686 k-points, spin-polarised) on 4 vCPUs (Intel Xeon), summing to 18 min.", "r²SCAN single point, 7 runs (spin-polarised): from 12 s (18 atoms, 5×5×5 k-mesh, light settings) to 53 s (18 atoms, 162 k-points, light settings) on 16 vCPUs, summing to 2.9 min.", "r²SCAN relaxation, 3 runs (spin-polarised): from 19 s (9 atoms, 270 k-points, 5 steps) to 4.2 min (18 atoms, 135 k-points, 15 steps) on 16 vCPUs, summing to 5.2 min.", "r²SCAN single point with band energies (18 atoms, 7×7×7 k-mesh, bands at 88 k-points, spin-polarised): 2.8 min on 16 vCPUs (Intel Xeon).", "Together these used 4.1 vCPU-hours."]}}